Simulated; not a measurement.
{"formula": "La2CuSn2", "space_group": "C2/m", "property": "orbital make-up of the electronic states", "method": {"name": "r²SCAN, with Löwdin's projections of the states", "program": "our DFT code", "known_error": "In our tests on 61 crystals, our DFT code and VASP agreed within 0.05 eV on a centre and 1 point on a share nine times in ten, but another choice of orbitals often changes a share by 10 to 60% of itself, and typically moves a centre by 0.1 eV, or by 0.3 for an early metal's d and 0.7 for a metal's p."}, "notes": ["Our DFT code projects the states on free atoms' orbitals, made orthogonal by Löwdin's method, and our own script averages over energy, so counts and shares are approximate.", "A shell's centre is the mean energy of the middle 80% of its filled states, over all its element's atoms, and its marks are the means around their 10% and 90% points. Its count includes its share of the bonds, so a formally empty shell has one too.", "Energies are from the Fermi level, and states are counted down to −12 eV, or −17 for La 5d, Sn 5s and Sn 5p. A shell may have gaps between its marks, so its centre is a mean and needn't be a level. Weight in a distant band can pull a mark far out, and the centre too.", "Densities of states are of both spins, and are converged to about 5%, except beside narrow peaks and in dips. Those at the Fermi level are averaged over about 0.1 eV, so beside a steep edge they take in its tail.", "The rest of the states lies in shells that aren't named, such as most elements' outer s, or in no orbital, as between the atoms. Most metals' empty p shells aren't projected on, so their neighbours' counts and shares take in part of that weight.", "The d shell of La is wide enough to take in part of the neighbours' states, so its weight in the filled states and at the Fermi level can be too high.", "The f shell of La is empty in the free atom, so its count is mixed in from other states, and its weight in the filled states and at the Fermi level depends much on the projection.", "These states are calculated without spin–orbit coupling, which would split Sn 5p.", "The remaining notes are on the crystal's structure and ground state.", "r²SCAN can give a metal moments that are too large, or that the real one lacks, and can choose the wrong order."], "caution": "The crystal's structure or ground state is in some doubt; see the notes after the results.", "values": {"filled_shells": {"La 5d": {"electrons_per_atom": 2.2, "centre_eV": -2.02, "lower_mark_eV": -6.3, "upper_mark_eV": -0.5}, "La 4f": {"electrons_per_atom": 0.1, "centre_eV": -1.54, "lower_mark_eV": -4.3, "upper_mark_eV": -0.3}, "Cu 3d": {"electrons_per_atom": 9.7, "centre_eV": -3.18, "lower_mark_eV": -3.6, "upper_mark_eV": -2.5}, "Sn 5s": {"electrons_per_atom": 1.4, "centre_eV": -7.56, "lower_mark_eV": -8.7, "upper_mark_eV": -4.5}, "Sn 5p": {"electrons_per_atom": 2.9, "centre_eV": -2.29, "lower_mark_eV": -4.6, "upper_mark_eV": -0.9}}, "states_at_the_fermi_level_per_eV_per_atom": 0.34, "mean_states_per_eV_per_atom_in_ranges_from_the_fermi_level": {"−1.5 to 0 eV": 0.61, "−0.3 to 0 eV": 0.21, "0 to 0.3 eV": 0.71, "0 to 1.5 eV": 0.81}, "shares_at_the_fermi_level_percent": {"La 5d": 60, "Sn 5p": 22, "La 4f": 7, "Cu 3d": 3, "Sn 5s": 2, "the rest": 6}, "states_at_the_fermi_level_per_eV_per_atom_of_its_element": {"La 5d": 0.51, "La 4f": 0.056, "Cu 3d": 0.057, "Sn 5s": 0.015, "Sn 5p": 0.19}}, "structure": {"cell": {"a": 11.547, "b": 4.695, "c": 11.443, "beta": 118.57}, "sites": [["La", "4i", 0.0112, 0, 0.3337], ["La", "4i", 0.1879, 0, 0.1032], ["Cu", "4i", 0.2774, 0, 0.6465], ["Sn", "4i", 0.3476, 0, 0.4364], ["Sn", "4i", 0.4897, 0, 0.1256]], "relaxed_in": "r²SCAN", "starting_structure": "a calculated one from the Alexandria database"}, "ground_state": {"method": "r²SCAN", "program": "our DFT code", "energy_above_hull_meV_per_atom": 37, "magnetic_order": "antiferromagnetic", "kind_of_order_is_decided_in_this_method": false}, "notes_on_the_results": {"notes": ["Within 1.5 eV of the Fermi level the density of states, per eV and atom and averaged over about 0.1 eV, is highest (1.69) at the upper end of that range. Within 1.5 eV of the Fermi level it is lowest (0.20) at −0.15 eV.", "The remaining notes are on the crystal's structure and ground state.", "The magnetic order is undecided, since the lowest states are too close to rank with confidence."]}, "run_times": {"this_property": ["Our DFT code, r²SCAN single point with density of states (20 atoms, 192 k-points, 900-point k-mesh for the density of states, spin-polarised): 4.9 min on 16 vCPUs (AMD EPYC)."]}}